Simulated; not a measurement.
{"property": "how strain changes a hop's barrier", "host": "fluorite-type CaF2", "formula": "CaF2", "defect": "an interstitial Li", "symbol": "Li_i", "method": "Plane-wave PAW DFT, in a supercell of 120 sites with one k-point away from Γ, Gaussian smearing of 0.01 eV and no symmetry, at 0 K and without vibrations, dispersion or spin–orbit coupling. The starts are the lowest form and the highest saddle of the lowest path for long-range travel that a search with elastic bands had found in r²SCAN, without strain and with an older build. r²SCAN relaxed the atoms to 0.005 eV/Å without strain, and to 0.01 at each strain of the series. The saddle, to twice those forces, came from a minimum-mode search that tested its curvature and order once but not its ends, and was mostly followed by relaxations across that mode and our own Newton steps along it. HSE06 and PBEsol each moved the atoms again, without strain. Each method has its own lattice and elastic constants, and its cutoff's middle is 570 eV in r²SCAN, 510 eV in HSE06 and 510 eV in PBEsol. Each relaxed cell was searched for lower electronic states. A strained one starts from the unstrained structure and magnetic order, so another form may come lower under strain. Dipoles come from the stress less the perfect supercell's, averaged over the defect's own symmetry. Charged formation energies have Kumagai and Oba's correction, with r²SCAN's static permittivity and its slope in the strain. Their dipoles take the band edge's own slope, in place of the program's estimated offset. A barrier is a plain difference of energies.", "known_error": "This kind missed its check against measurements. The main methods missed five measured migration volumes, all small, by 93% of their mean size on average. Only one was in a host with a gap, germanium, where r²SCAN has the right sign but over twice the size. No saddle's anisotropy was checked. A migration volume can depend on the supercell's size, mostly in oxides and Ge. In r²SCAN a larger supercell changed 13 of 77 migration volumes by over 10% and 0.5 Å³, with a median of 19% among those. Ten of them were among the 32 in oxides, and two among the five in Ge.", "definitions": "Strain and stress are positive in tension. The conventional cell's a lies along x and its b in the plane of x and y, and tensors are listed as xx, yy, zz, yz, xz and xy. The elastic dipole is minus the formation energy's slope in the strain, with the atoms' chemical potentials fixed. The relaxation volume is that energy's slope in the pressure, where 1 Å³ is 6.24 meV/GPa. It's the crystal's change of volume at a fixed number of sites. An atom's listed neighbours are only its nearest, and may leave out bonds that are over about a tenth longer. A charged defect's values depend on where its electrons go, and have the Fermi level tied to the valence band's top unless they name the conduction band. Where a strain splits either edge, dipoles and slopes take its mean. The barrier is the saddle's energy over the lowest form's, which needn't lie beside it, and leaves out the defect's formation. The migration dipole is the saddle's less the mean over the lowest form's orientations, and a positive migration volume means that pressure raises the barrier. Under biaxial strain the crystal is a film on the named plane with a free face, and under uniaxial stress a bar along the named direction with free sides, both by linear elasticity. Slopes are for the printed orientation under each equivalent plane or direction. The series takes at each sign the one that lowers the energy most, as if the defect could turn, and does so for the form and the saddle separately, so it gives the easiest copy of this hop, which needn't be enough for long-range travel. The barrier's slopes hold only while a strain splits the lowest form's orientations by less than kT.", "notes": ["This charge needn't be the stable one at a given Fermi level."], "host_crystal": {"space_group": "Fm-3m", "a_b_c_Å": {"r²SCAN": [5.438, 5.438, 5.438], "HSE06": [5.468, 5.468, 5.468], "PBEsol": [5.42, 5.42, 5.42]}, "volume_per_atom_Å3": {"r²SCAN": 13.4, "HSE06": 13.62, "PBEsol": 13.27}, "bulk_modulus_GPa": {"r²SCAN": 89, "HSE06": 83, "PBEsol": 86}, "elastic_constants_in_r²SCAN_GPa": {"C11": 172, "C12": 48, "C44": 35}, "band_gap_eV": {"r²SCAN": 8.03, "HSE06": 9.34, "PBEsol": 7.24}, "gap_under_pressure_meV_per_GPa": {"r²SCAN": 67.1, "HSE06": 76.0, "PBEsol": 67.5}}, "lowest_form": {"charge": 1, "net_spin_μB": 0, "structure_in_r²SCAN": {"point_group_within_0.1_Å": "m-3m", "in_words": "One Li lies between the sites, with 8 F at 2.22 to 2.26 Å and 6 Ca at 2.83 to 2.85 Å.", "nearest_atoms_Å": ["Li 0.00 0.00 0.00", "F 1.29 1.28 -1.28", "F -1.28 1.28 1.29", "F -1.30 1.29 -1.29", "F -1.29 -1.30 -1.29", "F 1.30 -1.31 -1.29", "F 1.30 -1.30 1.30", "F 1.30 1.29 1.31", "F -1.30 -1.31 1.30", "Ca 0.00 2.83 0.01", "Ca 0.00 -0.01 -2.84", "Ca 2.84 -0.01 0.01", "Ca -2.84 -0.01 0.00", "Ca 0.00 -0.01 2.85", "Ca 0.00 -2.85 0.01"]}, "Bader_charges_and_volumes_in_r²SCAN": "Li +0.92 e and 3.2 Å³; the perfect host's Ca +1.69 e and 11.3 Å³; the perfect host's F -0.85 e and 14.4 Å³", "elastic_dipole_eV": {"r²SCAN": [2.3, 2.3, 2.3, 0.0, 0.0, 0.0], "HSE06": [3.6, 3.6, 3.6, 0.0, 0.0, 0.0], "PBEsol": [2.4, 2.4, 2.4, 0.0, 0.0, 0.0]}, "relaxation_volume_Å3": {"r²SCAN": 4.2, "HSE06": 6.9, "PBEsol": 4.4}, "relaxation_volume_with_the_Fermi_level_at_the_conduction_band_Å3": {"r²SCAN": 14.9, "HSE06": 19.1, "PBEsol": 15.2}}, "saddle": {"charge": 1, "net_spin_μB": 0, "structure_in_r²SCAN": {"point_group_within_0.1_Å": "m", "in_words": "One Li has 3 F at 1.65 to 1.76 Å and 1 Ca at 2.31 Å, and lies 0.86 Å from a site of F, which in the perfect crystal has 4 neighbours at a mean 2.35 Å. One F has 1 Li at 1.65 Å and 3 Ca at 2.27 to 2.33 Å, and lies 0.88 Å from a site of F, which in the perfect crystal has 4 neighbours at a mean 2.35 Å. The host's other largest moves are Ca by 0.58 Å, F by 0.51 Å, F by 0.44 Å and F by 0.43 Å.", "nearest_atoms_Å": ["F -0.55 -0.26 -0.55", "Li 0.55 0.26 0.55", "F 0.04 0.32 2.24", "F 2.24 0.32 0.04", "Ca -1.50 1.58 -1.50", "Ca 1.60 2.02 1.61", "Ca -1.60 -1.25 1.27", "Ca 1.27 -1.24 -1.61", "F 0.04 2.50 0.04"]}, "Bader_charges_and_volumes_in_r²SCAN": "Li +0.89 e and 2.7 Å³; F -0.85 e and 13.0 Å³", "elastic_dipole_eV": {"r²SCAN": [7.9, 7.7, 7.9, 3.1, 1.6, 3.1], "HSE06": [7.8, 7.7, 7.8, 3.0, 1.4, 3.0], "PBEsol": [7.9, 7.6, 7.9, 2.9, 1.4, 2.9]}, "relaxation_volume_Å3": {"r²SCAN": 14.0, "HSE06": 15.0, "PBEsol": 14.5}, "relaxation_volume_with_the_Fermi_level_at_the_conduction_band_Å3": {"r²SCAN": 24.8, "HSE06": 27.1, "PBEsol": 25.3}}, "hop": {"largest_moves_between_its_ends": "Li by (-0.9, 1.8, -1.0) Å and F by (-0.6, -0.5, -0.6) Å", "barrier_eV": {"r²SCAN": 1.23, "HSE06": 1.07, "PBEsol": 1.18}, "migration_dipole_eV": {"r²SCAN": [5.6, 5.3, 5.6, 3.1, 1.6, 3.1], "HSE06": [4.3, 4.1, 4.3, 3.0, 1.4, 3.0], "PBEsol": [5.5, 5.3, 5.5, 2.9, 1.4, 2.9]}, "migration_volume_Å3": {"r²SCAN": 9.8, "HSE06": 8.0, "PBEsol": 10.1}, "slopes_of_the_barrier": {"meV_per_%_of_biaxial_strain": {"(0 0 1), (1 0 0)": {"r²SCAN": -78, "HSE06": -61, "PBEsol": -77}, "(0 1 0)": {"r²SCAN": -82, "HSE06": -64, "PBEsol": -81}}, "meV_per_%_of_strain_under_uniaxial_stress": {"[1 1 0], [0 1 1]": {"r²SCAN": -66, "HSE06": -60, "PBEsol": -63}, "[1 -1 0], [0 1 -1]": {"r²SCAN": 25, "HSE06": 29, "PBEsol": 24}, "[1 0 -1]": {"r²SCAN": 2, "HSE06": 4, "PBEsol": 0}, "[1 0 1]": {"r²SCAN": -45, "HSE06": -37, "PBEsol": -41}}}, "classical_rates_with_an_assumed_prefactor_of_1e13_per_s": {"at_400_°C": {"log10_of_hops_per_s": {"r²SCAN": 3.8, "HSE06": 5.0, "PBEsol": 4.1}, "factor_at_1_GPa_of_pressure": {"r²SCAN": 0.35, "HSE06": 0.42, "PBEsol": 0.34}, "range_of_the_methods_in_decades": 1.2}}}, "agreement_of_the_methods": "Each of the defect's volumes and slopes has 3 methods. Of the 10 that aren't close to zero, they agree on every sign, and their range is a median 19% of the largest size.", "series_in_r²SCAN": {"hydrostatic_pressure": {"volume_change_%": [-1.5, 0.0, 1.5], "pressure_GPa": [1.39, 0.0, -1.29], "lowest_form": {"mean_distance_from_Li_to_its_8_nearest_F_Å": [2.233, 2.243, 2.251]}, "saddle": {"mean_distance_from_Li_to_its_3_nearest_F_Å": [1.721, 1.724, 1.726]}, "barrier_eV": [1.311, 1.228, 1.146]}, "biaxial_strain_on_(0 0 1)_unless_another_is_named": {"strain_%": [-2.0, -1.0, 0.0, 1.0, 2.0], "stress_GPa": [-4.1, -1.99, 0.0, 1.87, 3.64], "volume_change_per_unit_strain": 1.44, "lowest_form": {"mean_distance_from_Li_to_its_8_nearest_F_Å": [2.225, 2.234, 2.243, 2.251, 2.259]}, "saddle": {"plane": ["(0 0 1)", "(0 0 1)", null, "(0 1 0)", "(0 1 0)"], "mean_distance_from_Li_to_its_3_nearest_F_Å": [1.719, 1.722, 1.724, 1.727, 1.729]}, "barrier_eV": [1.365, 1.302, 1.228, 1.142, 1.043]}, "uniaxial_stress_along_[1 1 0]_unless_another_is_named": {"strain_%": [-1.0, 0.0, 1.0], "stress_GPa": [-1.04, 0.0, 1.02], "volume_change_per_unit_strain": 0.38, "lowest_form": {"mean_distance_from_Li_to_its_8_nearest_F_Å": [2.24, 2.243, 2.245]}, "saddle": {"direction": ["[1 -1 0]", null, "[1 1 0]"], "mean_distance_from_Li_to_its_3_nearest_F_Å": [1.723, 1.724, 1.724]}, "barrier_eV": [1.203, 1.228, 1.162]}}, "run_times": ["r²SCAN relaxation and search for lower states of the perfect supercell, in the DFT code (120 atoms): 142 s on 8 vCPUs (AMD EPYC).", "r²SCAN relaxation and search for lower states, in the DFT code (121 atoms): 219 s on 8 vCPUs (AMD EPYC).", "r²SCAN relaxations and searches for lower states under strain of the perfect supercell, in the DFT code, 5 runs (120 atoms): 189 to 493 s each on 8 vCPUs (AMD EPYC).", "r²SCAN relaxations and searches for lower states under strain, in the DFT code (121 atoms): 1,212 s on 8 vCPUs (AMD EPYC).", "r²SCAN saddle search and search for lower states, in the DFT code (121 atoms): 526 s on 8 vCPUs (AMD EPYC).", "r²SCAN saddle searches and searches for lower states under strain, in the DFT code (121 atoms): 772 s on 8 vCPUs (AMD EPYC).", "HSE06 relaxation and search for lower states of the perfect supercell, in the DFT code (120 atoms): 22 s on one H200.", "HSE06 relaxation and search for lower states, in the DFT code (121 atoms): 29 s on one H100.", "HSE06 saddle search and search for lower states, in the DFT code (121 atoms): 24 s on one H100.", "PBEsol relaxation and search for lower states of the perfect supercell, in the DFT code (120 atoms): 75 s on 8 vCPUs (AMD EPYC).", "PBEsol relaxation and search for lower states, in the DFT code (121 atoms): 123 s on 8 vCPUs (AMD EPYC).", "PBEsol saddle search and search for lower states, in the DFT code (121 atoms): 322 s on 8 vCPUs (Intel Xeon)."]}